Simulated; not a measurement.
{"formula": "ScRh3B", "space_group": "Pm-3m", "property": "Bader charges", "method": {"name": "r²SCAN, with Bader's analysis of the density", "program": "our DFT code", "known_error": "In our tests on over 100 crystals, our DFT code's and VASP's mean charges of an element differed by 0.01 e in the median, and by about 0.3 e at most, in perchlorates, where our DFT code's match a calculation with all the electrons."}, "notes": ["A Bader charge is not an oxidation state: in a salt it's usually smaller, and in an alloy it also counts how the atoms share the space.", "Our own script averages the atoms' charges, and gives any maximum of the density on a bond between two like atoms of a non-metal or metalloid to those atoms.", "Electrons between the atoms, as in an electride, count as an atom's unless the density has a maximum there."], "values": {"mean_charges_e": {"Sc": 1.7, "Rh": -0.56, "B": 0.0}, "mean_basin_volumes_Å3": {"Sc": 10.2, "Rh": 17.4, "B": 6.0}}, "structure": {"cell": {"a": 4.092}, "sites": [["Sc", "1a", 0, 0, 0], ["Rh", "3c", 0, 0.5, 0.5], ["B", "1b", 0.5, 0.5, 0.5]], "relaxed_in": "r²SCAN", "starting_structure": "a measured one from the Crystallography Open Database"}, "ground_state": {"method": "r²SCAN", "program": "our DFT code", "energy_above_hull_meV_per_atom": 0, "magnetic_order": "none"}, "run_times": {"this_property": ["Our DFT code, r²SCAN single point with Bader charges (5 atoms, 1,372 k-points): 8 s on 4 vCPUs (AMD EPYC)."]}}